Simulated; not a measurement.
{"formula": "Y4MgAgAl2", "space_group": "R-3m", "property": "plasma frequency and Fermi velocity", "method": {"name": "r²SCAN", "program": "The DFT code and BoltzTraP2 26.3.1", "known_error": "In our tests on 28 metals, its plasma frequencies missed the measured ones by 13% in the median and were mostly too high, most of all in the magnets Fe and FeSn, at 1.7 and 2.6 times the measured."}, "notes": ["BoltzTraP2 interpolated the bands from 290 irreducible k-points. The sums over the Fermi surface are at 300 K, without spin–orbit coupling. The plasma frequency is Drude's, unscreened. All electrons are taken to have one mean free path λ, which isn't calculated. Correlations that make electrons heavier are left out."], "values": {"plasma_frequency_eV": 2.69, "rms_fermi_velocity_1e5_m_per_s": 2.98, "resistivity_times_mean_free_path_1e-16_ohm_m2": 22.4, "lowest_plasma_frequency_eV": 2.65, "highest_plasma_frequency_eV": 2.79, "resistivity_times_mean_free_path_along_best_axis_1e-16_ohm_m2": 22.1, "resistivity_times_mean_free_path_along_worst_axis_1e-16_ohm_m2": 22.9}, "structure": {"cell": {"a": 5.174, "c": 25.41}, "sites": [["Y", "6c", 0, 0, 0.1287], ["Y", "6c", 0, 0, 0.3791], ["Mg", "3a", 0, 0, 0], ["Ag", "3b", 0, 0, 0.5], ["Al", "6c", 0, 0, 0.2544]], "relaxed_in": "r²SCAN", "starting_structure": "a calculated one from the Alexandria database"}, "ground_state": {"method": "r²SCAN", "program": "dft", "energy_above_hull_meV_per_atom": 3, "magnetic_order": "none"}, "notes_on_the_results": {"notes": ["The plasma frequency is 2.65 eV in the ab plane and 2.79 along c, with a root mean square of 2.69. On their own k-mesh, these sums have 0.77 states per eV and atom at the Fermi level.", "The resistivity times λ is 22.1 × 10⁻¹⁶ Ω m² in the ab plane and 22.9 along c, with a harmonic mean of 22.4."]}, "run_times": {"this_property": ["r²SCAN single point with band energies (8 atoms, 256 k-points, bands at 48 k-points): 16 s on 4 vCPUs (AMD EPYC).", "r²SCAN single point with band energies, 4 runs (8 atoms, 256 k-points): from 8 s (bands at 132 k-points) to 15 s (bands at 320 k-points) on 16 vCPUs (AMD EPYC), summing to 42 s.", "BoltzTraP2, band interpolation and Boltzmann transport, 3 runs (8 atoms, 5 bands): from 3 s (48 irreducible k-points) to 3 s (290 irreducible k-points) on 4 vCPUs, summing to 9 s.", "Together these used 13 vCPU-minutes."]}}